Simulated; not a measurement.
{"formula": "Pu2NCl3", "space_group": "Iba2", "property": "altermagnetism and spin splitting", "method": {"name": "r²SCAN+U (U = 1 eV on Pu)", "program": "dft", "known_error": "Its classing of a given order agreed with a second analysis for all 137 antiferromagnets in our tests, so it is as sure as the calculated order and structure."}, "notes": ["The values leave out spin–orbit coupling.", "The remaining notes are on the crystal's structure and ground state.", "The moments on plutonium are the spins alone, without the orbital moment, which opposes the spin and is usually as large or larger. The real moments on plutonium, and their order, may be quite different, or they may vanish. With five 5f electrons plutonium's real moment is about 1 μB at most, and with six it is zero, so a larger spin here doesn't mean a larger real moment.", "An order of f orbitals can distort a crystal far more here than it really does.", "With spin–orbit coupling a gap in r²SCAN+U is usually too narrow, so it needn't be nearer the real one than the gap without.", "r²SCAN+U can choose the wrong magnetic order, or give one to a crystal that really has none."], "caution": "The crystal's structure or ground state is in some doubt; see the notes after the results.", "structure": {"cell": {"a": 6.77, "b": 13.632, "c": 6.132}, "sites": [["Pu", "8c", 0.1763, 0.0927, 0], ["N", "4a", 0, 0, 0.2341], ["Cl", "4b", 0, 0.5, 0.2337], ["Cl", "8c", 0.1645, 0.2062, 0.4114]], "relaxed_in": "r²SCAN+U (U = 1 eV on Pu)", "starting_structure": "a guess, made by putting other elements into another crystal's structure, and relaxing or resizing it with learned potentials"}, "values": {"is_altermagnet": false, "largest_spin_moment_within_a_sphere_μB": 4.31, "best_other_order_less_best_altermagnet_meV_per_magnetic_atom": -9.7}, "ground_state": {"method": "r²SCAN+U", "program": "dft", "energy_above_hull_meV_per_atom": 0, "magnetic_order": "antiferromagnetic"}, "notes_on_the_results": {"notes": ["In the calculated order, spins are opposed in 1/4 of the Pu–Pu pairs at 3.48 Å and in 1/4 at 3.89 Å. The real crystal's pattern can be another.", "It isn't an altermagnet, since a translation takes one spin's atoms to the other's, which makes the two spins' bands the same at every k-point. Of the orders that were searched, the best altermagnet lies 9.7 meV per Pu higher. That compares the best order of each sort on the structure and k-points of the search's rougher runs, and so leaves out what each gains by relaxing.", "The remaining notes are on the crystal's structure and ground state.", "The crystal's relaxation began in space group Ibam with 12 atoms in the primitive cell, and didn't keep that symmetry.", "Against the structure on which the magnetic orders were first compared, the lowest one's relaxation shifts atoms by up to 0.08 Å.", "The ground state's band edges weren't searched for again with spin–orbit coupling, so its gap with that may be too wide."]}}